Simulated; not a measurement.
{"formula": "Co3O4", "space_group": "Fd-3m", "property": "the electronic and static permittivities, Born charges and optical vibrations at Γ", "method": {"name": "the dielectric response, starting from the crystal as relaxed in PBEsol", "program": "our DFT code", "as_run": ["Our DFT code calculated the response to a field and the vibrations at Γ by perturbation theory in PBEsol, for the relaxed crystal, in its magnetic order. The k-mesh may be coarse for the vibrations. It wasn't refined further, since a small error in their forces would change the static permittivity by under 4%."], "in_general": "Perturbation theory gives the electronic permittivity and, except in most magnets, the Born charges. Where it can't take the ground state's functional, another stands in. Harmonic vibrations give the ions' part. Against measurements, r²SCAN's electronic permittivity was typically 5% off (HSE06's 2%), at worst 31% high or 66% low, and the top frequency 3%. Across 120 crystals, r²SCAN's static permittivity was typically 4% off below 20, and 21% above. Our DFT code gives the electrons' response and force constants. A repeat uses VASP. Our own scripts take slopes where runs give only forces or Berry phases, impose symmetry and sum rules, find the modes, and apply Gonze and Lee's formulas.", "caveats": ["In our tests r²SCAN's ε∞ was 7% above measurement in GaAs, but 29% in Cu₂O, whose band edge has d states."]}, "caution": "Some of these results are doubtful; see the notes after them.", "values": {"electronic_permittivity": null, "static_permittivity": null, "refractive_index": null, "birefringence": null, "lowest_optical_vibration_at_Γ_in_cm⁻¹": null, "highest_vibration_at_Γ_without_the_longitudinal_shift_in_cm⁻¹": null, "highest_vibration_at_Γ_with_the_longitudinal_shift_in_cm⁻¹": null}, "structure": {"origin_choice": 2, "cell": {"a": 7.984}, "sites": [["Co", "8a", 0.125, 0.125, 0.125], ["Co", "16d", 0.5, 0.5, 0.5], ["O", "32e", 0.2625, 0.2625, 0.2625]], "relaxed_in": "PBEsol", "starting_structure": "a measured one from the Crystallography Open Database"}, "notes_on_the_results": {"notes": ["Our DFT code calculated the response to a field and the vibrations at Γ by perturbation theory in PBEsol, for the relaxed crystal, in its magnetic order. The k-mesh may be coarse for the vibrations. It wasn't refined further, since a small error in their forces would change the static permittivity by under 4%.", "This tool's values are printed only as calculated, and are too unsure to count as results. In PBEsol the least direct gap is only 0.20 eV, under our limit of 0.3 eV, below which the response to a field may not be converged. The response to a field didn't converge with the k-points. Our DFT code puts the error of ε∞ at 2.4.", "Electronic permittivity ε∞, with the ions held: 41.12. Well below the gap and above the vibrations, the mean gives a refractive index of 6.412. In PBEsol, whose gaps are usually too narrow, the least direct gap is only 0.20 eV, so the index and the figures that follow from it may be too large. In our tests r²SCAN's ε∞ was 7% above measurement in GaAs, but 29% in Cu₂O, whose band edge has d states.", "Born charges in e, as means over directions: Co1 +3.07, Co2 +3.16 (principal values +2.87, +2.87 and +3.75), O −2.35 (principal values −2.52, −2.52 and −2.01).", "Static permittivity, with the ions free and the cell held: 48.1. Of the 6.99 that the ions add to the mean, 4.69 comes from the vibration at 534 cm⁻¹ (kinetic energy 66% O and 34% Co) and 2.22 from that at 216 cm⁻¹ (86% Co and 14% O). The polar vibrations' mean frequency, weighted by what each adds and taken over inverse squares, is 330 cm⁻¹.", "Optical vibrations at Γ, without the longitudinal shift, in cm⁻¹: 184 (×3), 216* (×3), 228 (×3), 345 (×2), 367* (×3), 434 (×3), 452, 465 (×2), 496 (×3), 505 (×3), 526 (×2), 534* (×3), 580 (×3), 607* (×3), 636, 639. Those marked * are infrared-active. The lowest one's kinetic energy is 92% Co, and the highest one's 99% O. With the field that a long polar wave brings, the polar vibrations reach 608 cm⁻¹ at most, so the highest frequency is still the 639 of one that isn't polar."], "on_the_method": {"caveats": ["This tool's values are printed only as calculated, and are too unsure to count as results.", "In PBEsol, whose gaps are usually too narrow, the least direct gap is only 0.20 eV, so the index and the figures that follow from it may be too large."]}}, "run_times": {"this_calculation": ["Our DFT code, PBEsol DFPT Γ-point phonons, permittivity and Born charges with their ground state (14 atoms, 7×7×7 k-mesh, 12×12×12 k-mesh for the field's response in a reduced basis, spin-polarised): 4.2 min on 16 vCPUs (AMD EPYC).", "Our DFT code, PBEsol DFPT permittivity and Born charges with their ground state (14 atoms, 11×11×11 k-mesh, 16×16×16 k-mesh for the field's response in a reduced basis, spin-polarised): 11 min on 16 vCPUs (AMD EPYC).", "Together these used 4.1 vCPU-hours."]}}